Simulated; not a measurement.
{"material": "amorphous SiO₂/largely crystalline HfO₂ with an oxide layer of 50% Ba and 50% P", "family": "dipole layers between amorphous silica and largely crystalline hafnia", "design": {"dopant": "P", "codopant": "Ba", "share": 50}, "added_cations_1e14_per_cm2": {"Ba": 3.63, "P": 3.63}, "method": "Learned potentials made this structure. NEP89 quenched the two films, and PET-MAD relaxed them, and then, with every mass set to 25 u, melted the middle of the stack at 5000 K, held it at 3200 K for 4.5 ps, cooled it to 1400 K in 9 ps and then to 100 K, and relaxed it. r²SCAN at 500 eV (PAW, Γ point, dipole correction) then relaxed it for up to 12 steps, towards 0.12 eV/Å. Atoms tagged 0 stayed where the potentials put them, and those tagged 2 moved as one body. The undoped stacks' and crystalline oxides' values were calculated beforehand in the DFT code, with the same PAW files. A threshold shift is the vacuum step of a blank, which is the same stack with a layer of HfO₂, less this stack's. In trials with P alone, no chain of bonds joined the silica to the hafnia in 3 of 16 cells. The shift of such a cell is that of two separate faces with the oxide between them, and not of a bonded gate stack.", "check_against_measurements": "This method missed its check: for six elements, differences between mean shifts were 0.32 V off, where 0.25 was allowed and predicting no change gives 0.44. That supports a large change's direction, and not its size. The other quantities are unchecked. No measured shift was compared for Ba. No measured shift was compared for P.", "limits": "There is no silicon channel, gate metal or fixed charge, and the layer was put at the interface by hand. The potentials have no explicit long-range electrostatics. PET-MAD's energies favour large dipoles more than r²SCAN's do, so it probably exaggerates differences between layers. The slab's free faces can set its gap. The melt's height is fixed by an assumed volume for each oxide, which the added thickness mostly repeats.", "note": "This is one small glass. Its step scatters from glass to glass by 0.6 to 1.2 V, depending on the layer, so only the mean of many is a prediction. A state's shares are as the DFT code divides it among the atoms, and another division would give other shares.", "zero_of_the_shifts": "The blank only adds HfO₂ to HfO₂, which should shift nothing, yet its vacuum step lies 0.26 ± 0.05 V from that of the stack with no layer, for an unknown cause. So the zero of these shifts is unsure by about that much, and those from the blank were mostly more negative than the measured ones.", "threshold_shift_of_all_cells_V": {"mean": -0.84, "standard_error": 0.082, "cells": 128, "mean_from_the_stack_with_no_layer": -0.575}, "r2SCAN": {"vacuum_step_hafnia_less_silica_eV": -0.107, "slab_gap_eV": 3.993, "highest_filled_state_shares": {"Si": 0.0, "O": 0.96, "Hf": 0.04, "P": 0.0, "Ba": 0.0}, "lowest_empty_state_shares": {"Si": 0.28, "O": 0.65, "Hf": 0.0, "P": 0.03, "Ba": 0.04}, "threshold_shift_V": -2.198, "largest_force_left_eV_per_angstrom": 0.09, "dopants": {"Ba": {"effective_coordination_number": 5.88, "oxygen_bond_angstrom": 2.734, "share_of_its_oxygens_on_Si": 0.2, "share_of_its_oxygens_on_Hf": 0.55}, "P": {"effective_coordination_number": 3.81, "oxygen_bond_angstrom": 1.538, "share_of_its_oxygens_on_Si": 0.31, "share_of_its_oxygens_on_Hf": 0.31}}, "Si_O_Si_bridges": 44, "oxygens_on_one_Si": 8, "O_O_bonds": 0}, "structure_from_the_learned_potentials": {"cell_angstrom": [10.5, 10.5, 30.0], "elements": "Si O Si Si Si O O Si O O Si O O O O O Si O Si O O O O Si O Si Si O O O O Si O O O Si Si Si O O O Si Si Si Si O Si O O O O O O Si O O Si O O O O O O O O O Si O O Si O O Hf Hf O O O O Hf O Hf O O O O O O O Hf O O O O Hf Hf O O O Hf Hf O O Hf Hf O O O Hf O O O O O O O Hf Hf O Hf O O O O O O O O Hf O Hf O Hf Hf O O Hf O Hf O Hf O Hf Hf O P P Ba O O O P O O Ba Ba O O O O Ba O P O O O O", "tags": "0001010000011000011101010110001101000011101101101010110000110100111010112122212111221112112122221221222122112211222122111122111212112112212211111111111111111111111111", "positions_angstrom": [[4.517, 4.554, 6.177], [3.075, 4.313, 6.87], [4.161, 9.939, 6.194], [8.217, 6.741, 11.944], [8.043, 7.101, 6.26], [4.22, 0.641, 10.241], [4.951, 3.144, 5.52], [3.866, 0.668, 8.675], [1.1, 3.578, 8.537], [8.564, 9.489, 8.626], [5.426, 1.963, 6.537], [0.089, 9.268, 12.846], [8.318, 8.046, 13.018], [9.339, 2.092, 8.265], [1.422, 2.11, 6.43], [8.844, 5.83, 5.663], [1.598, 0.598, 7.01], [8.554, 9.93, 11.214], [2.823, 3.979, 12.149], [8.539, 7.425, 10.486], [9.036, 8.365, 6.322], [3.776, 8.95, 13.616], [6.899, 2.22, 7.103], [3.482, 7.639, 12.743], [2.257, 0.732, 8.489], [5.289, 5.973, 11.18], [9.091, 8.914, 10.055], [7.51, 6.721, 7.757], [4.508, 1.939, 7.891], [8.569, 0.456, 6.368], [3.232, 0.253, 15.124], [1.13, 9.129, 11.595], [5.689, 4.797, 7.284], [0.378, 4.113, 17.331], [2.621, 10.382, 5.975], [6.006, 6.187, 8.056], [9.541, 4.578, 6.379], [8.461, 1.982, 6.884], [4.255, 0.746, 12.854], [4.606, 7.375, 11.636], [0.235, 8.887, 10.247], [9.264, 9.726, 7.158], [3.413, 5.127, 14.781], [1.294, 5.465, 17.232], [1.624, 3.633, 6.984], [2.976, 3.931, 13.769], [8.985, 9.571, 12.737], [5.227, 0.574, 5.722], [4.122, 4.84, 11.541], [0.638, 4.596, 6.119], [3.403, 6.485, 13.874], [5.017, 7.252, 7.335], [2.045, 10.453, 11.518], [3.315, 0.955, 11.548], [9.304, 4.631, 8.012], [4.519, 5.859, 5.186], [5.155, 7.275, 5.709], [0.322, 10.137, 7.203], [9.709, 2.871, 12.815], [5.717, 10.204, 14.621], [6.736, 7.377, 5.325], [2.333, 5.388, 15.941], [4.384, 8.617, 5.288], [4.37, 9.854, 7.834], [9.322, 5.557, 12.296], [9.73, 3.687, 10.444], [10.164, 4.182, 11.917], [8.979, 3.137, 5.862], [5.715, 6.845, 16.594], [10.008, 3.449, 8.897], [0.356, 6.724, 16.937], [1.273, 4.515, 11.925], [3.629, 2.93, 23.294], [1.837, 6.7, 20.583], [8.872, 1.519, 22.809], [3.631, 1.557, 24.768], [1.882, 4.047, 22.992], [3.595, 0.162, 21.025], [0.13, 2.933, 23.289], [7.154, 2.69, 21.152], [5.375, 1.246, 20.747], [0.186, 5.404, 20.632], [5.378, 1.519, 22.808], [3.627, 6.817, 24.739], [2.101, 5.49, 18.686], [8.867, 7.926, 19.114], [7.16, 0.157, 21.039], [1.884, 9.304, 22.98], [5.348, 6.477, 20.714], [5.391, 2.601, 19.281], [7.13, 4.378, 24.812], [0.101, 7.873, 21.13], [3.626, 4.375, 24.814], [0.133, 8.187, 23.26], [5.378, 5.525, 24.378], [8.878, 4.044, 22.997], [8.664, 10.48, 19.016], [3.636, 9.613, 24.798], [8.883, 0.263, 24.386], [0.017, 9.297, 19.021], [5.378, 4.045, 23.002], [0.132, 4.378, 24.807], [7.132, 8.184, 23.264], [3.671, 3.948, 19.458], [0.129, 6.817, 24.732], [5.375, 6.772, 22.786], [3.628, 2.693, 21.136], [8.906, 6.563, 20.634], [5.387, 9.302, 22.983], [1.882, 6.777, 22.782], [1.82, 2.874, 19.254], [5.362, 5.118, 19.234], [7.127, 1.559, 24.77], [0.134, 9.615, 24.798], [0.132, 1.558, 24.759], [8.875, 1.276, 20.665], [3.634, 8.185, 23.262], [7.127, 6.818, 24.741], [7.032, 3.934, 19.495], [3.679, 7.954, 21.038], [3.908, 3.694, 17.39], [8.796, 2.644, 19.132], [8.874, 6.774, 22.783], [7.136, 9.614, 24.803], [7.138, 5.402, 20.954], [3.502, 5.44, 20.868], [0.176, 0.18, 20.562], [1.881, 5.525, 24.371], [6.744, 8.962, 17.393], [7.127, 2.931, 23.295], [0.057, 2.657, 21.122], [7.171, 9.243, 19.545], [8.879, 5.525, 24.373], [2.26, 0.256, 18.902], [7.101, 7.912, 21.109], [5.385, 0.263, 24.387], [1.886, 1.521, 22.807], [10.436, 3.855, 19.363], [8.882, 9.302, 22.981], [1.885, 0.263, 24.384], [5.407, 10.319, 19.249], [1.904, 1.349, 20.64], [3.572, 9.354, 19.437], [5.497, 7.738, 19.036], [5.171, 3.613, 16.492], [9.616, 1.828, 14.032], [8.319, 6.096, 16.644], [2.06, 7.849, 11.983], [4.876, 4.716, 15.361], [6.754, 5.989, 11.951], [5.49, 8.039, 17.44], [8.757, 2.455, 15.082], [8.722, 5.163, 19.012], [1.793, 8.548, 15.825], [7.22, 0.922, 16.492], [6.532, 3.947, 17.163], [2.857, 2.497, 11.519], [5.647, 5.987, 9.616], [5.197, 2.268, 15.834], [1.806, 1.777, 16.664], [0.495, 1.39, 14.384], [4.318, 10.358, 14.167], [4.123, 8.745, 17.324], [8.756, 0.474, 13.576], [1.824, 8.17, 19.168], [0.262, 9.877, 17.22]]}, "structure_after_r2SCAN": {"cell_angstrom": [10.5, 10.5, 30.0], "elements": "Si O Si Si Si O O Si O O Si O O O O O Si O Si O O O O Si O Si Si O O O O Si O O O Si Si Si O O O Si Si Si Si O Si O O O O O O Si O O Si O O O O O O O O O Si O O Si O O Hf Hf O O O O Hf O Hf O O O O O O O Hf O O O O Hf Hf O O O Hf Hf O O Hf Hf O O O Hf O O O O O O O Hf Hf O Hf O O O O O O O O Hf O Hf O Hf Hf O O Hf O Hf O Hf O Hf Hf O P P Ba O O O P O O Ba Ba O O O O Ba O P O O O O", "tags": "0001010000011000011101010110001101000011101101101010110000110100111010112122212111221112112122221221222122112211222122111122111212112112212211111111111111111111111111", "positions_angstrom": [[4.517, 4.554, 6.177], [3.075, 4.313, 6.87], [4.161, 9.939, 6.194], [8.278, 6.796, 11.948], [8.043, 7.101, 6.26], [4.213, 0.691, 10.236], [4.951, 3.144, 5.52], [3.866, 0.668, 8.675], [1.1, 3.578, 8.537], [8.564, 9.489, 8.626], [5.426, 1.963, 6.537], [0.15, 9.281, 12.754], [8.376, 8.099, 13.028], [9.339, 2.092, 8.265], [1.422, 2.11, 6.43], [8.844, 5.83, 5.663], [1.598, 0.598, 7.01], [8.58, 9.976, 11.209], [2.83, 4.162, 12.077], [8.635, 7.474, 10.498], [9.036, 8.365, 6.322], [3.761, 9.211, 13.573], [6.899, 2.22, 7.103], [3.548, 7.903, 12.669], [2.257, 0.732, 8.489], [5.333, 6.129, 11.195], [9.132, 8.972, 10.052], [7.51, 6.721, 7.757], [4.508, 1.939, 7.891], [8.569, 0.456, 6.368], [3.302, 0.552, 15.122], [1.184, 9.317, 11.486], [5.689, 4.797, 7.284], [0.103, 4.522, 17.144], [2.621, 10.382, 5.975], [6.006, 6.187, 8.056], [9.541, 4.578, 6.379], [8.461, 1.982, 6.884], [4.221, 0.997, 12.814], [4.756, 7.573, 11.659], [0.272, 9.048, 10.156], [9.264, 9.726, 7.158], [3.277, 5.405, 14.672], [1.053, 5.843, 17.004], [1.624, 3.633, 6.984], [2.901, 4.146, 13.695], [9.048, 9.613, 12.718], [5.227, 0.574, 5.722], [4.128, 5.047, 11.526], [0.638, 4.596, 6.119], [3.286, 6.728, 13.731], [5.017, 7.252, 7.335], [1.968, 10.722, 11.462], [3.298, 1.148, 11.504], [9.304, 4.631, 8.012], [4.519, 5.859, 5.186], [5.155, 7.275, 5.709], [0.322, 10.137, 7.203], [9.832, 2.919, 12.803], [5.758, 10.465, 14.504], [6.736, 7.377, 5.325], [2.126, 5.636, 15.754], [4.384, 8.617, 5.288], [4.37, 9.854, 7.834], [9.345, 5.587, 12.285], [9.712, 3.695, 10.435], [10.198, 4.234, 11.882], [8.979, 3.137, 5.862], [5.339, 7.326, 16.363], [10.008, 3.449, 8.897], [0.16, 7.11, 16.633], [1.277, 4.648, 11.79], [3.295, 3.377, 23.104], [1.527, 7.119, 20.399], [8.538, 1.966, 22.619], [3.297, 2.005, 24.579], [1.548, 4.495, 22.802], [3.232, 0.61, 20.831], [-0.204, 3.38, 23.1], [6.845, 3.122, 20.965], [5.042, 1.672, 20.571], [-0.102, 5.842, 20.409], [5.043, 1.966, 22.618], [3.293, 7.264, 24.55], [1.87, 5.904, 18.444], [8.553, 8.34, 18.906], [6.831, 0.588, 20.866], [1.55, 9.752, 22.79], [5.026, 6.893, 20.533], [5.089, 3.019, 19.117], [6.795, 4.825, 24.623], [-0.234, 8.314, 20.932], [3.292, 4.822, 24.624], [-0.202, 8.635, 23.07], [5.043, 5.973, 24.188], [8.544, 4.492, 22.808], [8.34, 10.9, 18.851], [3.301, 10.061, 24.608], [8.548, 0.71, 24.196], [-0.291, 9.745, 18.853], [5.043, 4.493, 22.812], [-0.203, 4.825, 24.617], [6.798, 8.631, 23.075], [3.369, 4.369, 19.251], [-0.206, 7.265, 24.542], [5.041, 7.22, 22.596], [3.299, 3.137, 20.938], [8.597, 6.999, 20.457], [5.052, 9.749, 22.793], [1.548, 7.224, 22.592], [1.516, 3.289, 19.041], [5.04, 5.537, 19.051], [6.792, 2.007, 24.58], [-0.2, 10.062, 24.608], [-0.203, 2.006, 24.57], [8.539, 1.72, 20.49], [3.299, 8.632, 23.072], [6.792, 7.265, 24.551], [6.728, 4.367, 19.31], [3.357, 8.389, 20.839], [3.745, 3.959, 17.163], [8.485, 3.061, 18.925], [8.539, 7.221, 22.593], [6.802, 10.062, 24.614], [6.819, 5.841, 20.763], [3.178, 5.862, 20.675], [-0.164, 0.629, 20.402], [1.547, 5.973, 24.181], [6.427, 9.386, 17.226], [6.793, 3.379, 23.105], [-0.268, 3.112, 20.922], [6.834, 9.674, 19.389], [8.545, 5.973, 24.183], [1.842, 0.642, 18.718], [6.785, 8.344, 20.927], [5.05, 0.711, 24.197], [1.551, 1.968, 22.617], [10.114, 4.283, 19.154], [8.548, 9.75, 22.791], [1.551, 0.711, 24.194], [5.061, 10.716, 19.111], [1.557, 1.8, 20.462], [3.209, 9.785, 19.272], [5.226, 8.127, 18.844], [5.066, 3.958, 16.347], [9.886, 1.792, 13.945], [8.041, 6.797, 16.613], [2.231, 8.117, 11.74], [4.764, 5.066, 15.224], [6.805, 6.077, 11.941], [5.158, 8.48, 17.273], [9.296, 2.399, 15.173], [8.427, 5.597, 18.848], [1.53, 9.025, 15.616], [7.297, 1.257, 16.367], [6.353, 4.412, 17.08], [2.923, 2.707, 11.39], [5.67, 6.065, 9.62], [5.285, 2.649, 15.665], [1.588, 2.171, 16.504], [0.772, 1.259, 14.044], [4.336, 10.622, 14.135], [3.788, 9.179, 17.211], [8.878, 0.524, 13.559], [1.484, 8.572, 18.976], [-0.146, 10.234, 17.0]]}, "run_times": ["melt and quench of 2 cells with the learned potential PET-MAD, 64 runs (166 atoms): 2,567 to 7,205 s each on 4 vCPUs (AMD EPYC, Intel Xeon).", "r²SCAN relaxation, 128 runs (166 atoms): 124 to 1,775 s each on 16 vCPUs (AMD EPYC, Intel Xeon).", "HSE06 single point, 4 runs (166 atoms): 391 to 830 s each on 16 vCPUs (AMD EPYC)."]}